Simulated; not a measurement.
{"formula": "Hf2CBrCl", "space_group": "P3m1", "property": "band gap", "method": {"name": "HSE06, without phonons or spin–orbit coupling, but for the values that name the coupling", "program": "dft", "known_error": "In our tests HSE06 closed several narrow gaps, of up to 0.3 eV, and an optical one of 0.75 eV. A zero can also be false where the real crystal has a lower symmetry."}, "notes": ["The calculation keeps the crystal's symmetry, so it could miss a gap that needs orbitals or charges to order, or atoms to pair."], "values": {"band_gap_eV": 0.0, "band_gap_with_spin_orbit_eV": 0.0}, "structure": {"cell": {"a": 3.418, "c": 9.17}, "sites": [["Hf", "1a", 0, 0, 0], ["Hf", "1b", "1/3", "2/3", 0.2515], ["C", "1c", "2/3", "1/3", 0.1251], ["Br", "1a", 0, 0, 0.4628], ["Cl", "1b", "1/3", "2/3", 0.8071]], "relaxed_in": "r²SCAN+rVV10", "starting_structure": "a calculated one from the Open Quantum Materials Database"}, "ground_state": {"method": "r²SCAN+rVV10", "program": "dft", "energy_above_hull_meV_per_atom": 3, "band_gap_eV": 0.0, "band_gap_with_spin_orbit_eV": 0.0, "magnetic_order": "none"}, "notes_on_the_results": {"notes": ["When HSE06 is made self-consistent with spin–orbit coupling, any gap is still under 0.05 eV."]}, "run_times": {"this_property": ["HSE06 single point with band energies (5 atoms, 192 k-points, bands at 8 k-points): 40 s on 16 vCPUs (Intel Xeon).", "HSE06+SOC single point with band energies (5 atoms, 192 k-points, bands at 3 k-points): 7.0 min on 16 vCPUs (Intel Xeon).", "Together these used 2.1 vCPU-hours."]}}